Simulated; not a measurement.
{"material": "amorphous Al₇₂Sr₂₈ oxide", "nominal_atomic_percent": {"Al": 30.51, "O": 57.63, "Sr": 11.86}, "how_its_cells_were_made": "The learned potential PET-MAD-S 1.6 cooled 6 melts of about 98 atoms (starting temperature 3400 to 4000 K) at 74 to 89 K/ps, with its pressure corrected to DFT's, to 45% of their starting temperature, and then to 300 K in a few ps. VASP, in r²SCAN+rVV10 without spin, then relaxed each glass's atoms and volume at 0 K. Springs kept the hot anions from pairing. So fast a quench leaves more disorder than a real glass has, and the composition may really crystallise or unmix.", "cell": "Number 2 of 6. One cell's values scatter about the glass's.", "atoms_in_the_cell": {"Al": 30, "O": 57, "Sr": 12}, "structure": {"method": "A learned potential's quench, last relaxed in r²SCAN+rVV10 by our DFT code.", "cubic_cell_side_angstrom": 10.944, "positions_angstrom": {"Al": [[10.91, 7.25, 2.84], [2.09, 2.33, 1.03], [8.23, 2.63, 4.29], [6.22, 6.79, 0.8], [2.84, 6.16, 7.08], [6.58, 8.88, 6.65], [0.33, 0.71, 10.81], [2.01, 2.4, 4.21], [5.38, 3.38, 7.92], [7.67, 1.13, 6.76], [2.93, 4.46, 9.73], [10.79, 0.72, 6.13], [2.7, 8.54, 2.78], [6.25, 9.12, 3.22], [4.5, 7.46, 5.47], [9.31, 1.7, 8.81], [6.39, 4.05, 2.29], [3.91, 0.51, 2.85], [4.26, 4.15, 5.1], [3.95, 8.92, 8.0], [8.95, 9.52, 8.44], [5.54, 6.38, 8.67], [3.45, 7.05, 10.74], [0.92, 10.07, 8.6], [0.62, 6.3, 0.5], [8.59, 10.49, 4.53], [6.77, 0.95, 9.4], [0.05, 3.75, 9.91], [10.25, 9.26, 0.25], [4.61, 2.42, 0.11]], "O": [[3.81, 1.64, 1.54], [8.03, 0.1, 8.38], [1.06, 8.47, 3.42], [7.76, 3.02, 2.62], [4.3, 7.97, 9.49], [4.05, 5.75, 5.78], [10.16, 10.86, 1.07], [2.98, 3.72, 0.44], [2.03, 6.03, 10.41], [10.59, 8.95, 8.06], [5.62, 7.37, 7.17], [3.15, 7.95, 6.71], [8.11, 1.77, 10.2], [5.38, 4.35, 3.71], [0.67, 2.02, 5.27], [2.74, 10.02, 8.66], [9.15, 4.06, 4.67], [5.24, 9.91, 7.32], [0.8, 9.77, 10.4], [3.77, 5.58, 8.53], [5.89, 3.33, 0.8], [2.06, 1.09, 10.71], [7.06, 2.16, 5.46], [10.59, 7.73, 1.08], [2.67, 3.96, 4.38], [8.06, 8.38, 7.46], [6.35, 4.78, 8.28], [4.39, 3.06, 6.5], [4.29, 3.09, 9.35], [2.78, 10.23, 2.4], [6.41, 1.89, 7.93], [9.66, 3.46, 8.8], [3.23, 1.17, 4.31], [4.65, 6.01, 0.5], [1.3, 2.26, 2.6], [6.07, 8.3, 4.89], [3.71, 7.68, 3.88], [7.14, 5.59, 1.79], [1.11, 0.05, 7.07], [1.52, 3.69, 8.95], [7.97, 9.56, 3.22], [6.0, 8.23, 1.76], [2.76, 7.87, 1.16], [10.7, 0.72, 9.16], [10.19, 10.25, 5.23], [5.43, 0.82, 10.48], [9.02, 1.11, 3.81], [8.91, 9.01, 10.13], [0.14, 2.58, 0.3], [0.79, 5.78, 2.19], [9.87, 6.95, 4.14], [5.47, 10.74, 3.21], [1.16, 5.96, 6.86], [10.37, 5.25, 10.66], [9.41, 1.58, 6.93], [7.4, 10.51, 5.87], [6.8, 6.65, 10.03]], "Sr": [[0.47, 8.12, 5.87], [7.74, 6.15, 4.27], [10.28, 3.81, 2.43], [3.53, 10.11, 0.03], [5.1, 0.73, 5.64], [0.45, 10.88, 3.16], [9.03, 6.8, 9.06], [3.28, 5.43, 2.47], [7.63, 4.2, 10.37], [10.77, 4.04, 6.47], [2.59, 1.6, 8.18], [7.72, 0.7, 1.61]]}}, "density": {"method": "The volume that VASP's r²SCAN+rVV10 gave after the learned potential's quench.", "known_error": "It was 4% from the measured density (root mean square) in 45 oxide glasses and dense films.", "g_per_cm3": 3.51}, "thermal_conductivity": {"method": "Calculated by the harmonic theory of Allen and Feldman, in r²SCAN+rVV10 without spin, by our plane-wave PAW DFT code. That relaxed the cell's atoms again at its volume, to 0.003 eV/Å, and found its force constants by perturbation theory, at 500 eV and Γ. They were interpolated to 4×4×4 wavevectors, with the long-ranged forces of the Born charges. A mode's diffusivity sums its couplings to the others by the heat flux, and we gave that sum's delta function a Gaussian's standard deviation of 1.3 meV, which is four spacings of the lower half of the modes. The modes have Bose–Einstein statistics, and the structure is frozen at every temperature. Anharmonicity, the long free paths of sound waves, any electrons' heat and a film's interfaces are left out.", "known_error": "It usually reads low, and it failed its check on films. For about 55 bulk oxide glasses at room temperature, it gave a median 0.8 of the measured value, and 0.65 to 1.1 for eight in ten. About a quarter of those were measured as diffusivities, which we multiplied by our own heat capacities. For 19 oxide and nitride films the median was 0.8 too, but that range was 0.5 to 1.6, and it predicted the changes between one laboratory's films no better than assuming none. In–Zn and In–Ga–Zn oxides read 0.45 to 0.75, and no oxide of Hf or Zr could be checked. Other temperatures are nearly unchecked, and the cold values can be much lower still, as Si₃N₄'s was at 100 K.", "at_300_k_w_per_m_k": 0.907, "along_x_y_and_z_at_300_k_w_per_m_k": [0.821, 0.912, 0.989], "by_temperature_w_per_m_k": {"100 K": 0.423, "150 K": 0.606, "200 K": 0.74, "250 K": 0.837, "300 K": 0.907, "400 K": 0.998, "500 K": 1.05, "600 K": 1.08}}, "dielectric_response": {"method": "Perturbation theory in r²SCAN+rVV10 by our DFT code, on a shifted 2×2×2 mesh, with the ions' part from the harmonic modes at Γ. One soft mode can dominate that part in a cell.", "known_error": "These weren't themselves checked against measurements. In 356 oxide cells both constants were a median 2% above those of a method in VASP, whose static constant erred by about 25% against measured oxides. That one was 1.6 to 1.8 times too high for five of nine films with much La or Zr, and only 0.4 to 0.6 of the four highest measured constants, those of Nb₂O₅, SrTa₂O₆, LaLuO₃ and a bismuth borate.", "electronic_dielectric_constant": 2.82, "static_dielectric_constant": 9.4, "mean_born_charges_e": {"Al": 2.58, "O": -1.87, "Sr": 2.43}}, "run_times": ["r²SCAN+rVV10 relaxation, perturbation theory with a field and Allen–Feldman sums in our DFT code (99 atoms): 434 s on 16 vCPUs (Intel Xeon)."]}